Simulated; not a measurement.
{"formula": "Tl2AgCaCl5", "space_group": "Cmc2_1", "property": "orbital make-up of the electronic states", "method": {"name": "r²SCAN+rVV10, with Löwdin's projections of the states", "program": "our DFT code", "known_error": "In our tests on 61 crystals, our DFT code and VASP agreed within 0.05 eV on a centre and 1 point on a share nine times in ten, but another choice of orbitals often changes a share by 10 to 60% of itself, and typically moves a centre by 0.1 eV, or by 0.3 for an early metal's d and 0.7 for a metal's p."}, "notes": ["Our DFT code projects the states on free atoms' orbitals, made orthogonal by Löwdin's method, and our own script averages over energy, so counts and shares are approximate.", "A shell's centre is the mean energy of the middle 80% of its filled states, over all its element's atoms, and its marks are the means around their 10% and 90% points. Its count includes its share of the bonds, so a formally empty shell has one too.", "Energies are from the valence-band top, and states are counted down to −12 eV, or −17 for Tl 6s, Tl 6p and Cl 3p. A shell may have gaps between its marks, so its centre is a mean and needn't be a level. Weight in a distant band can pull a mark far out, and the centre too.", "The shares of the highest filled and the lowest empty state are means over any states that are degenerate with them. Those within 0.3 eV can differ, since a flatter band nearby can outweigh that state.", "The rest of the states lies in shells that aren't named, such as most elements' outer s, or in no orbital, as between the atoms. Most metals' empty p shells aren't projected on, so their neighbours' counts and shares take in part of that weight.", "The empty d shell of Ca is projected on for the shares, and not for the counts.", "The d shell of Ca is wide enough to take in part of the neighbours' states, so its weight in the filled states can be too high.", "These states are calculated without spin–orbit coupling, which would split Tl 6p.", "The remaining notes are on the crystal's structure and ground state.", "r²SCAN+rVV10 puts Cu's and Ag's filled d levels too high, so such a compound's gap is typically 1 to 2 eV too narrow, and can close.", "With spin–orbit coupling a gap in r²SCAN+rVV10 is usually too narrow, so it needn't be nearer the real one than the gap without."], "caution": "The crystal's structure or ground state is in some doubt; see the notes after the results.", "values": {"filled_shells": {"Tl 6s": {"electrons_per_atom": 1.9, "centre_eV": -3.26, "lower_mark_eV": -4.9, "upper_mark_eV": -0.5}, "Tl 6p": {"electrons_per_atom": 0.8, "centre_eV": null, "lower_mark_eV": null, "upper_mark_eV": -1.5}, "Ag 4d": {"electrons_per_atom": 9.9, "centre_eV": -1.72, "lower_mark_eV": -3.4, "upper_mark_eV": -0.4}, "Cl 3p": {"electrons_per_atom": 5.6, "centre_eV": -2.38, "lower_mark_eV": -3.8, "upper_mark_eV": -0.8}}, "shares_within_0.3_eV_of_the_valence_band_top_percent": {"Cl 3p": 49, "Ag 4d": 41, "Tl 6s": 8, "Tl 6p": 1, "the rest": 1}, "shares_within_0.3_eV_of_the_conduction_band_bottom_percent": {"Tl 6p": 76, "Cl 3p": 6, "Ca 3d": 3, "Tl 6s": 1, "the rest": 15}, "shares_of_the_highest_filled_state_percent": {"Ag 4d": 49, "Cl 3p": 49, "the rest": 1}, "shares_of_the_lowest_empty_state_percent": {"Tl 6p": 79, "Cl 3p": 5, "Ca 3d": 2, "the rest": 14}}, "structure": {"cell": {"a": 4.131, "b": 17.944, "c": 13.118}, "sites": [["Tl", "4a", 0, 0.1086, 0], ["Tl", "4a", 0, 0.1299, 0.3842], ["Ag", "4a", 0, 0.4898, 0.2276], ["Ca", "4a", 0, 0.2051, 0.6798], ["Cl", "4a", 0, 0.0563, 0.6331], ["Cl", "4a", 0, 0.2854, 0.0415], ["Cl", "4a", 0, 0.3092, 0.3168], ["Cl", "4a", 0, 0.3573, 0.6882], ["Cl", "4a", 0, 0.4952, 0.9171]], "relaxed_in": "r²SCAN+rVV10", "starting_structure": "a calculated one from the Alexandria database"}, "ground_state": {"method": "r²SCAN+rVV10", "program": "our DFT code", "energy_above_hull_meV_per_atom": 16, "magnetic_order": "none"}, "notes_on_the_results": {"notes": ["Part of Tl 6p lies far down, among the s bands, which pull its lower mark down to −14.5 eV, and can pull its centre too, which comes out at −5.08 eV, so neither is given as a value.", "The remaining notes are on the crystal's structure and ground state.", "The crystal's relaxation moved far from the starting structure."]}, "run_times": {"this_property": ["Our DFT code, r²SCAN+rVV10 single point with density of states, 2 runs (18 atoms, 108 k-points, 980-point k-mesh for the density of states): 2.7 to 3.3 min each on 16 vCPUs (Intel Xeon).", "Of these, the runs added for the analysis of the shells (methods run: r²SCAN+rVV10) used 43 vCPU-minutes.", "Of these, the runs added for the analysis of the band edges (methods run: r²SCAN+rVV10) used 52 vCPU-minutes.", "A calculation may also rest on runs that weren't added for it."]}}